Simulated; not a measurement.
{"formula": "InGaSnO5", "space_group": "P2/m", "property": "Bader charges", "method": {"name": "r²SCAN, with Bader's analysis of the density", "program": "our DFT code", "known_error": "In our tests on over 100 crystals, our DFT code's and VASP's mean charges of an element differed by 0.01 e in the median, and by about 0.3 e at most, in perchlorates, where our DFT code's match a calculation with all the electrons."}, "notes": ["A Bader charge is not an oxidation state: in a salt it's usually smaller, and in an alloy it also counts how the atoms share the space.", "Our own script averages the atoms' charges, and gives any maximum of the density on a bond between two like atoms of a non-metal or metalloid to those atoms.", "The values leave out spin–orbit coupling.", "The remaining notes are on the crystal's structure and ground state.", "The gap of an oxide of Zn, Cd, In or tetravalent Sn in r²SCAN is often half the real one."], "structure": {"cell": {"a": 10.911, "b": 3.216, "c": 11.845, "beta": 99.16}, "sites": [["In", "2m", 0.3819, 0, 0.3299], ["In", "2n", 0.3031, 0.5, 0.0766], ["Ga", "2m", 0.4008, 0, 0.8483], ["Ga", "2n", 0.0853, 0.5, 0.2645], ["Sn", "1a", 0, 0, 0], ["Sn", "1c", 0, 0, 0.5], ["Sn", "2n", 0.3095, 0.5, 0.5926], ["O", "2m", 0.0482, 0, 0.334], ["O", "2m", 0.1852, 0, 0.0271], ["O", "2m", 0.3012, 0, 0.706], ["O", "2m", 0.3091, 0, 0.4845], ["O", "2m", 0.4273, 0, 0.1503], ["O", "2n", 0.0035, 0.5, 0.1156], ["O", "2n", 0.1156, 0.5, 0.548], ["O", "2n", 0.2538, 0.5, 0.2567], ["O", "2n", 0.3721, 0.5, 0.9164], ["O", "2n", 0.4953, 0.5, 0.636]], "relaxed_in": "r²SCAN", "starting_structure": "a calculated one from the Materials Project"}, "values": {"mean_charges_e": {"In": 2.0, "Ga": 1.95, "Sn": 2.6, "O": -1.31}, "mean_basin_volumes_Å3": {"In": 11.4, "Ga": 9.0, "Sn": 10.1, "O": 14.2}}, "ground_state": {"method": "r²SCAN", "program": "our DFT code", "energy_above_hull_meV_per_atom": 15, "magnetic_order": "none"}, "run_times": {"this_property": ["Our DFT code, r²SCAN single point with Bader charges (32 atoms, 108 k-points): 23 s on 16 vCPUs (AMD EPYC)."]}}